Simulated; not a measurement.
{"formula": "Sr2FePuO6", "space_group": "P2_1/c", "property": "relaxed structure and formation energy", "method": {"name": "r²SCAN+U (U = 2.5 eV on Fe)", "program": "dft", "known_error": "On oxides and halides with a U in our tests, it missed measured formation enthalpies by 0.03 eV per atom and volumes by 1% on average."}, "notes": ["A learned potential took the relaxation's first steps, and DFT finished it. No distortion of lower symmetry was looked for, except any that an order of spins or orbitals brings, so the crystal may be unstable against one.", "The values with spin–orbit coupling rest on a further run, with no atom moved and the spins started along c. All the others leave it out. With Pa to Cm we haven't tested the coupling's effect on the formation energy against measurement, and it can differ much between functionals and between programs.", "The hull is built from a list of measured and predicted phases of these elements, in the same method. Most of those were relaxed by a learned potential and then loosely by DFT, which in a few left the potential's cell as it was.", "The energies of the metals with a U, and of O₂, F₂ and Cl₂, each have a shift that is fitted to measured formation enthalpies.", "The density takes Pu's mass number as 244.", "A label such as O1 counts that element's sites, in the structure's order.", "Our list of phases has no other structure of this formula, so none was compared.", "A partly filled 5f shell has several states in r²SCAN, and a calculation can end in one that is up to 0.1 eV per atom above the lowest, with another gap and another ranking of the magnetic orders.", "The moments on plutonium are the spins alone, without the orbital moment, which opposes the spin and is usually as large or larger. The real moments on plutonium, and their order, may be quite different, or they may vanish.", "Plutonium has no stable isotope, so this crystal is radioactive.", "r²SCAN+U can choose the wrong magnetic order, or give one to a crystal that really has none."], "structure": {"cell": {"a": 5.77, "b": 5.777, "c": 9.971, "beta": 125.14}, "sites": [["Sr", "4e", 0.2425, 0.0298, 0.7488], ["Fe", "2a", 0, 0, 0], ["Pu", "2d", 0.5, 0, 0.5], ["O", "4e", 0.1754, 0.2226, 0.4643], ["O", "4e", 0.2384, 0.7116, 0.463], ["O", "4e", 0.3119, 0.0136, 0.2431]], "relaxed_in": "r²SCAN+U (U = 2.5 eV on Fe)", "before_relaxation": {"source": "a calculated one from the Alexandria database", "space_group": "P2_1/c", "cell": {"a": 5.808, "b": 5.827, "c": 10.038, "beta": 125.15}, "sites": [["Sr", "4e", 0.2424, 0.0282, 0.7489], ["Fe", "2a", 0, 0, 0], ["Pu", "2d", 0.5, 0, 0.5], ["O", "4e", 0.1764, 0.2236, 0.4637], ["O", "4e", 0.2386, 0.7134, 0.4632], ["O", "4e", 0.3133, 0.0148, 0.2442]]}}, "values": {"formation_energy_eV_per_atom": -2.898, "energy_above_hull_meV_per_atom": 24, "band_gap_eV": 1.0, "gap_is_direct": false, "least_direct_gap_eV": 1.03, "density_g_per_cm3": 6.98, "volume_Å3_per_atom": 13.59, "magnetic_order": "ferromagnetic", "kind_of_order_is_decided_in_this_method": true, "net_moment_μB_per_formula_unit": 8.0, "formation_energy_with_spin_orbit_eV_per_atom": -2.934, "band_gap_with_spin_orbit_eV": 1.05, "dimensions_of_bonding": 3, "is_polar": false, "nearest_neighbours_Å": {"Fe–O": 2.02, "Pu–O": 2.13, "Sr–O": 2.54}, "neighbours": {"Sr": "10 O at 2.54 to 3.26 Å [2 more O at 3.38 to 3.40 Å]", "Fe": "6 O (2 at 2.02 and 4 at 2.03 Å) [FeO₆ octahedron]", "Pu": "6 O at 2.13 Å [PuO₆ octahedron]", "O1": "1 Fe at 2.03 Å, 1 Pu at 2.13 Å and 3 Sr (1 at 2.56, 1 at 2.79 and 1 at 2.86 Å)", "O2": "1 Fe at 2.03 Å, 1 Pu at 2.13 Å and 3 Sr (1 at 2.56, 1 at 2.77 and 1 at 2.90 Å)", "O3": "1 Fe at 2.02 Å, 1 Pu at 2.13 Å and 4 Sr (2 at 2.54 to 2.67 and 2 at 3.17 to 3.26 Å)"}, "shortest_distances_of_other_pairs_Å": {"Sr–Fe": 3.39, "Sr–Pu": 3.4}, "lowest_mixture_of_other_formulas": [{"formula": "Sr2Pu2O7", "space_group": "P-1", "share_of_atoms": 0.55, "formation_energy_eV_per_atom": -3.337, "structure_is_by_analogy": true}, {"formula": "Sr2Fe2O5", "space_group": "Ima2", "share_of_atoms": 0.45, "formation_energy_eV_per_atom": -2.415}], "energy_above_that_mixture_meV_per_atom": 24}, "notes_on_the_results": {"notes": ["Through its 10 O, Sr shares faces with 2 Sr, 2 Fe and 2 Pu, edges with 4 Sr, 2 Fe and 2 Pu, and corners with 8 Sr. Through its 6 O, Fe shares faces with 4 Sr, edges with 4 Sr, and corners with 6 Pu. Through its 6 O, Pu shares faces with 4 Sr, edges with 4 Sr, and corners with 6 Fe.", "The formation energy is relative to fcc Sr (ferromagnetic in r²SCAN, unlike the real metal; the moments lower that metal by about 8 meV per Sr atom), Fe's fitted energy, distorted δ-Pu (not its usual form, antiferromagnetic in r²SCAN, unlike the real metal) and O₂'s fitted energy.", "Occupations of the d shells' natural orbitals, out of 1 for each spin, with U = 2.5 eV on Fe: Fe, majority 1.00 × 3, 0.98 × 2 and minority 0.27, 0.26, 0.09 × 2, 0.08.", "The band gap is indirect, from the zone-boundary point k = (0.5, 0, 0) to the zone-boundary point k = (0.5, 0.5, −0.5). Both edges of the gap belong to the majority spin. The least direct gap within one spin lies at the zone-boundary point k = (0.5, 0, 0). r²SCAN puts the filled 5f levels of plutonium too high and the empty ones too low, so the real gap may be much wider than r²SCAN's, as it was by 1.5 to 2 eV in our tests of three dioxides. Here k is in the reciprocal axes of the conventional cell."]}, "run_times": {"relaxation_and_ground_state": ["The learned potential PET-OMat, first guess at the structure, which DFT may not use (20 atoms): 12 s on 4 vCPUs (Intel Xeon).", "r²SCAN+U single point, 7 runs (20 atoms): from 15 s (36 k-points, light settings) to 3.9 min (36 k-points, spin-polarised, light settings) on 4 vCPUs (Intel Xeon), summing to 13 min.", "r²SCAN+U single point, 36 runs (spin-polarised): from 34 s (40 atoms, 16 k-points, light settings) to 8.6 min (40 atoms, 80 k-points) on 16 vCPUs, summing to 69 min.", "r²SCAN+U relaxation, 3 runs (spin-polarised): from 2.5 min (20 atoms, 72 k-points, 9 steps) to 9.5 min (40 atoms, 18 k-points, 8 steps) on 16 vCPUs, summing to 19 min.", "r²SCAN+U single point with band energies, 3 runs (20 atoms, spin-polarised): from 45 s (24 k-points, bands at 18 k-points) to 3.0 min (160 k-points, bands at 98 k-points) on 16 vCPUs (Intel Xeon), summing to 5.4 min.", "r²SCAN+U+SOC single point with band energies (20 atoms, 24 k-points, bands at 18 k-points): 4.4 min on 16 vCPUs (Intel Xeon).", "Together these used 27 vCPU-hours."]}}